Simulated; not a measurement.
{"formula": "Zr4Ir7Ga6", "space_group": "Im-3m", "property": "relaxed structure and formation energy", "method": {"name": "r²SCAN", "program": "dft", "known_error": "On alloys and other crystals with few anions or none in our tests, it missed measured formation enthalpies by 0.05 eV per atom and volumes by 1.5% on average. Its competing phases and elements may have used any of our builds. Put on one zero, their energies agreed within 0.13 meV per atom in nine of ten, but about one magnetic run in fifty ended in another state."}, "notes": ["A learned potential took the relaxation's first steps, and DFT finished it. No distortion of lower symmetry was looked for, except any that an order of spins or orbitals brings, so the crystal may be unstable against one.", "The values with spin–orbit coupling rest on a further run, with no atom moved and the spins started along c. All the others leave it out.", "The hull is built from a list of measured and predicted phases of these elements, in the same method. Most of those were relaxed by a learned potential and then loosely by DFT, which in a few left the potential's cell as it was.", "In our tests the cohesive energies of 22 transition metals missed by 0.4 eV per atom on average, and a compound carries its elements' errors in proportion.", "The states at the Fermi level are averaged over about 0.1 eV.", "A label such as Ir1 counts that element's sites, in the structure's order.", "The formation energy is relative to ω-Zr (lower in r²SCAN than its usual form), fcc Ir and α-Ga.", "Our list of phases has no other structure of this formula, so none was compared."], "caution": "Some of these results are doubtful; see the notes after them.", "structure": {"cell": {"a": 8.179}, "sites": [["Zr", "8c", 0.25, 0.25, 0.25], ["Ir", "2a", 0, 0, 0], ["Ir", "12d", 0.25, 0, 0.5], ["Ga", "12e", 0.3078, 0, 0]], "relaxed_in": "r²SCAN", "before_relaxation": {"source": "a calculated one from the Alexandria database", "space_group": "Im-3m", "cell": {"a": 8.245}, "sites": [["Zr", "8c", 0.25, 0.25, 0.25], ["Ir", "2a", 0, 0, 0], ["Ir", "12d", 0.25, 0, 0.5], ["Ga", "12e", 0.3073, 0, 0]]}}, "values": {"formation_energy_eV_per_atom": -0.81, "energy_above_hull_meV_per_atom": 5, "cohesive_energy_eV_per_atom": 6.08, "band_gap_eV": 0.0, "states_at_fermi_level_per_eV_per_atom": 0.81, "unenhanced_sommerfeld_coefficient_mJ_per_K2_per_mol_of_atoms": 1.91, "density_g_per_cm3": 12.92, "volume_Å3_per_atom": 16.09, "magnetic_order": "ferromagnetic", "kind_of_order_is_decided_in_this_method": false, "net_moment_μB_per_formula_unit": 0.83, "formation_energy_with_spin_orbit_eV_per_atom": -0.807, "band_gap_with_spin_orbit_eV": 0.0, "dimensions_of_bonding": 3, "is_polar": false, "nearest_neighbours_Å": {"Ir–Ga": 2.52, "Zr–Ir": 2.89}, "neighbours": {"Zr": "6 Ir at 2.89 Å and 6 Ga at 2.93 Å [distorted cuboctahedron]", "Ir1": "6 Ga at 2.52 Å [octahedron]", "Ir2": "4 Ga at 2.58 Å, 4 Ir at 2.89 Å and 4 Zr at 2.89 Å [cuboctahedron]", "Ga": "5 Ir (1 at 2.52 and 4 at 2.58 Å) and 4 Zr at 2.93 Å"}, "shortest_distances_of_other_pairs_Å": {"Ga–Ga": 3.14}, "lowest_mixture_of_other_formulas": [{"formula": "ZrIrGa", "space_group": "P-62m", "share_of_atoms": 0.529, "formation_energy_eV_per_atom": -0.932, "structure_is_by_analogy": true}, {"formula": "Ir3Ga5", "space_group": "P-4n2", "share_of_atoms": 0.235, "formation_energy_eV_per_atom": -0.517, "structure_is_from": "the Materials Project"}, {"formula": "Zr2Ir5Ga", "space_group": "Pbam", "share_of_atoms": 0.235, "formation_energy_eV_per_atom": -0.852, "structure_is_by_analogy": true}], "energy_above_that_mixture_meV_per_atom": 5}, "notes_on_the_results": {"notes": ["The relaxed crystal is itself among the listed phases, one from Alexandria.", "The magnetic order is undecided, since the lowest states are too close to rank with confidence. DFT often gives a metal weak moments that the real one lacks, so this one's may not be real.", "Its states at the Fermi level have no value with spin–orbit coupling, since the ground state and the further runs with it and without it don't all have the same net moment, which may or may not be the coupling's doing.", "The moments vanish in a run with spin–orbit coupling, so the magnetic order that is given may exist only without it."]}, "run_times": {"relaxation_and_ground_state": ["The learned potential PET-MAD, first guess at the structure, which DFT may not use (17 atoms): 17 s on 4 vCPUs (AMD EPYC).", "r²SCAN single point, 9 runs (17 atoms): from 8 s (5×5×5 k-mesh, light settings) to 24 s (32 k-points, spin-polarised) on 4 vCPUs (AMD EPYC), summing to 2.4 min.", "r²SCAN single point, 3 runs (spin-polarised): from 12 s (34 atoms, 54 k-points, light settings) to 34 s (17 atoms, 5×5×5 k-mesh, light settings) on 16 vCPUs (AMD EPYC), summing to 60 s.", "r²SCAN relaxation (17 atoms, 6×6×6 k-mesh, 5 steps): 7 s on 16 vCPUs (AMD EPYC).", "r²SCAN single point with band energies (17 atoms, 7×7×7 k-mesh, bands at 50 k-points, spin-polarised): 22 s on 16 vCPUs (AMD EPYC).", "r²SCAN single point with density of states (17 atoms, 4×4×4 k-mesh, 8×8×8 k-mesh for the density of states, spin-polarised): 12 s on 16 vCPUs (AMD EPYC).", "r²SCAN+SOC single point with density of states, 2 runs (17 atoms, 4×4×4 k-mesh, 8×8×8 k-mesh for the density of states): 52 to 59 s each on 16 vCPUs (AMD EPYC).", "r²SCAN+SOC single point with density of states (17 atoms, 4×4×4 k-mesh, 8×8×8 k-mesh for the density of states): 12 min on 16 vCPUs (AMD EPYC).", "Together these used 4.2 vCPU-hours."]}}